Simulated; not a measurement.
{"formula": "Fe7Ir", "space_group": "Im-3m", "property": "Mössbauer parameters", "of": {"nucleus": "193Ir"}, "method": {"name": "r²SCAN", "program": "dft", "known_error": "In our tests its isomer shifts missed 7 measured ones by 0.12 mm/s on average, of a range of 2.5, but none was in an alloy."}, "notes": ["The parameters are for atoms at rest. They are calculated with harder PAW data than usual. Velocities are for the γ ray of 73 keV.", "The hyperfine field rests on the calculated magnetic order, leaves out its orbital and dipolar parts, which can be as large, and isn't given as a value. It has hardly been tested at this nucleus, and may be several times off.", "The isomer shift is against Ir metal, from the density at the nucleus by a straight line that is fitted to the measured shifts of 7 sites. So few sites make the known error itself unsure, and five of them are complex ions, which we calculated in salts of our own choice.", "The line was fitted to shifts from −2.26 to +0.26 mm/s, so one outside that range may be further off.", "The values leave out spin–orbit coupling.", "The remaining notes are on the crystal's structure and ground state.", "The magnetic orders were compared without spin–orbit coupling, which is strong on Ir, and can change which is lowest.", "r²SCAN can give a metal moments that are too large, or that the real one lacks, and can choose the wrong order."], "values": {"sites": {"Ir": {"isomer_shift_mm_per_s": 1.17, "quadrupole_splitting_mm_per_s": 0, "contact_hyperfine_field_T": null}}}, "structure": {"cell": {"a": 5.806}, "sites": [["Fe", "6b", 0, 0.5, 0.5], ["Fe", "8c", 0.25, 0.25, 0.25], ["Ir", "2a", 0, 0, 0]], "relaxed_in": "r²SCAN", "starting_structure": "a calculated one, made by putting other elements into a structure from the Materials Project or the Crystallography Open Database and relaxing it with the learned potential PET-OMat"}, "ground_state": {"method": "r²SCAN", "program": "dft", "energy_above_hull_meV_per_atom": 0, "magnetic_order": "ferromagnetic"}, "notes_on_the_results": {"notes": ["At Ir the calculation gives a contact hyperfine field of −170.6 T, counted as positive along the crystal's net spin moment.", "By Löwdin's projections, Ir's d orbitals hold 8.14 electrons. These counts move charge from anions to cations, so they compare only between sites with like neighbours, and to about 0.03 electron."]}, "run_times": {"this_property": ["r²SCAN single point with electric field gradients (8 atoms, 16×16×16 k-mesh, spin-polarised, 800 eV cutoff): 42 s on 16 vCPUs (AMD EPYC).", "r²SCAN single point with electric field gradients (8 atoms, 13×13×13 k-mesh, spin-polarised, 800 eV cutoff): 78 s on 4 vCPUs (AMD EPYC).", "r²SCAN single point (8 atoms, 10×10×10 k-mesh, spin-polarised): 42 s on 4 vCPUs (Intel Xeon).", "Together these used 19 vCPU-minutes."]}}